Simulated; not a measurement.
{"formula": "Sr3Fe2O8", "space_group": "C2/m", "property": "relaxed structure and formation energy", "method": {"name": "r²SCAN", "program": "dft", "known_error": "On oxides and halides in our tests, it missed measured formation enthalpies by 0.07 eV per atom and volumes by 1% on average. Its competing phases and elements may have used any of our builds. Put on one zero, their energies agreed within 0.13 meV per atom in nine of ten, but about one magnetic run in fifty ended in another state."}, "notes": ["A learned potential took the relaxation's first steps, and DFT finished it. No distortion of lower symmetry was looked for, except any that an order of spins or orbitals brings, so the crystal may be unstable against one.", "The hull is built from a list of measured and predicted phases of these elements, in the same method. Most of those were relaxed by a learned potential and then loosely by DFT, which in a few left the potential's cell as it was.", "In our tests the cohesive energies of 22 transition metals missed by 0.4 eV per atom on average, and a compound carries its elements' errors in proportion.", "A label such as Sr1 counts that element's sites, in the structure's order.", "Our list of phases has no other structure of this formula, so none was compared.", "r²SCAN can choose the wrong magnetic order, or give one to a crystal that really has none."], "caution": "Some of these results are doubtful; see the notes after them.", "values": {"formation_energy_eV_per_atom": -2.186, "energy_above_hull_meV_per_atom": 59, "cohesive_energy_eV_per_atom": 5.07, "band_gap_eV": 0.33, "gap_is_direct": false, "least_direct_gap_eV": 0.54, "density_g_per_cm3": 4.69, "volume_Å3_per_atom": 13.67, "magnetic_order": "antiferromagnetic", "kind_of_order_is_decided_in_this_method": true, "net_moment_μB_per_formula_unit": 0.0, "dimensions_of_bonding": 3, "is_polar": false, "nearest_neighbours_Å": {"Fe–O": 1.69, "Sr–O": 2.42}, "neighbours": {"Sr1": "12 O at 2.58 to 3.29 Å [distorted SrO₁₂ icosahedron]", "Sr2": "10 O at 2.42 to 2.89 Å", "Fe": "4 O (1 at 1.69, 1 at 1.70 and 2 at 1.71 Å) [FeO₄ tetrahedron, angles 101 to 117°]", "O1": "1 Fe at 1.69 Å and 4 Sr (1 at 2.58, 1 at 2.65 and 2 at 2.82 Å)", "O2": "1 Fe at 1.70 Å and 4 Sr (1 at 2.42, 1 at 2.95 and 2 at 3.29 Å)", "O3": "1 Fe at 1.71 Å and 4 Sr at 2.63 to 2.89 Å"}, "shortest_distances_of_other_pairs_Å": {"Sr–Fe": 3.34, "Sr–Sr": 3.52, "Fe–Fe": 3.89}, "lowest_mixture_of_other_formulas": [{"formula": "Sr4Fe3O10", "space_group": "I4/mmm", "share_of_atoms": 0.872, "formation_energy_eV_per_atom": -2.388, "structure_is_from": "Alexandria"}, {"formula": "SrO2", "space_group": "C2/c", "share_of_atoms": 0.077, "formation_energy_eV_per_atom": -2.097, "structure_is_from": "OQMD"}, {"formula": "O2", "space_group": "C2/m", "share_of_atoms": 0.051, "formation_energy_eV_per_atom": -0.028, "structure_is_from": "the Materials Project"}], "energy_above_that_mixture_meV_per_atom": 59}, "structure": {"cell": {"a": 9.439, "b": 5.522, "c": 7.463, "beta": 113.95}, "sites": [["Sr", "2a", 0, 0, 0], ["Sr", "4i", 0.2061, 0, 0.6152], ["Fe", "4i", 0.4071, 0, 0.2152], ["O", "4i", 0.2648, 0, 0.2972], ["O", "4i", 0.3017, 0, 0.9687], ["O", "8j", 0.0297, 0.2611, 0.311]], "relaxed_in": "r²SCAN", "before_relaxation": {"source": "a calculated one from the Alexandria database", "space_group": "R-3m", "cell": {"a": 5.558, "c": 20.81}, "sites": [["Sr", "3a", 0, 0, 0], ["Sr", "6c", 0, 0, 0.2063], ["Fe", "6c", 0, 0, 0.4061], ["O", "6c", 0, 0, 0.3227], ["O", "18h", 0.1618, 0.8382, 0.1022]]}}, "notes_on_the_results": {"notes": ["The crystal's relaxation began in space group R-3m with 13 atoms in the primitive cell, and didn't keep that symmetry.", "Through its 12 O, Sr1 shares faces with 8 Sr, and edges with 6 Sr and 6 Fe. Through its 10 O, Sr2 shares faces with 7 Sr, edges with 3 Fe, and corners with 6 Sr and 4 Fe. Through its 4 O, Fe shares edges with 6 Sr, and corners with 4 Sr.", "The formation energy is relative to fcc Sr (ferromagnetic in r²SCAN, unlike the real metal; the moments lower that metal by about 8 meV per Sr atom), ferromagnetic bcc Fe and O₂ molecules.", "The SrO₂ in the mixture lies 9 meV per atom below a measured form, which is in space group I4/mmm (COD 1010114).", "The band gap is indirect, from Γ to the zone-boundary point k = (0.5, 0.5, −0.5). The least direct gap lies at the zone-boundary point k = (0.5, 0.5, −0.5). Here k is in the reciprocal axes of the conventional cell.", "Without a U, the gap in r²SCAN of a compound with moments on an open d shell can be several times too narrow."]}, "run_times": {"relaxation_and_ground_state": ["The learned potential PET-OMat, first guess at the structure, which DFT may not use (13 atoms): 13 s on 4 vCPUs (AMD EPYC).", "r²SCAN single point, 11 runs (13 atoms): from 9 s (108 k-points, light settings) to 45 s (245 k-points, spin-polarised) on 4 vCPUs (Intel Xeon), summing to 4.2 min.", "r²SCAN single point, 19 runs: from 7 s (26 atoms, 64 k-points, spin-polarised, light settings) to 55 s (26 atoms, 120 k-points, spin-polarised) on 16 vCPUs (Intel Xeon), summing to 6.4 min.", "r²SCAN relaxation, 7 runs: from 8 s (13 atoms, 245 k-points, 2 steps) to 96 s (26 atoms, 60 k-points, spin-polarised, 8 steps) on 16 vCPUs, summing to 6.1 min.", "r²SCAN relaxation (13 atoms, 108 k-points, 6 steps): 20 s on 4 vCPUs (Intel Xeon).", "r²SCAN single point with band energies, 3 runs (13 atoms, 240 k-points, spin-polarised): from 27 s (bands at 30 k-points) to 55 s (bands at 188 k-points) on 16 vCPUs (Intel Xeon), summing to 1.9 min.", "Together these used 4.2 vCPU-hours."]}}